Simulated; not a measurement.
{"formula": "LiLaPH", "space_group": "P4/nmm", "property": "Bader charges", "method": {"name": "r²SCAN, with Bader's analysis of the density", "program": "our DFT code", "known_error": "In our tests on over 100 crystals, our DFT code's and VASP's mean charges of an element differed by 0.01 e in the median, and by about 0.3 e at most, in perchlorates, where our DFT code's match a calculation with all the electrons."}, "notes": ["A Bader charge is not an oxidation state: in a salt it's usually smaller, and in an alloy it also counts how the atoms share the space.", "Our own script averages the atoms' charges, and gives any maximum of the density on a bond between two like atoms of a non-metal or metalloid to those atoms."], "structure": {"origin_choice": 2, "cell": {"a": 4.02, "c": 8.36}, "sites": [["Li", "2a", 0.75, 0.25, 0], ["La", "2c", 0.25, 0.25, 0.3281], ["P", "2c", 0.25, 0.25, 0.8111], ["H", "2b", 0.75, 0.25, 0.5]], "relaxed_in": "r²SCAN", "starting_structure": "a calculated one from the Alexandria database"}, "values": {"mean_charges_e": {"Li": 0.85, "La": 1.75, "P": -1.94, "H": -0.66}, "mean_basin_volumes_Å3": {"Li": 3.5, "La": 21.4, "P": 33.9, "H": 8.9}}, "ground_state": {"method": "r²SCAN", "program": "our DFT code", "energy_above_hull_meV_per_atom": 5, "magnetic_order": "none"}, "notes_on_the_results": {"notes": ["The remaining notes are on the crystal's structure and ground state.", "At its size, the gap in r²SCAN is typically 20 to 40% too narrow, by our tests, and can be under half the real one."]}, "run_times": {"this_property": ["Our DFT code, r²SCAN single point with Bader charges (8 atoms, 294 k-points): 15 s on 4 vCPUs (Intel Xeon)."]}}